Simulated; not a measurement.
{"formula": "Sr3CaTe4", "space_group": "Cmmm", "property": "band gap under pressure", "method": {"name": "r²SCAN+rVV10, from cells of slightly less and more volume with the shape and atoms relaxed, at 0 K", "program": "dft", "known_error": "In our tests of r²SCAN on nine mostly stiff crystals without moments, the gap's dE/d ln V was on average 1.0 eV from the measured one and its dE/dP 7 meV per GPa, though a soft crystal's error per GPa can be many times that."}, "notes": ["The slopes leave out spin–orbit coupling, which can change them.", "The remaining notes are on the crystal's structure and ground state.", "The gap in r²SCAN+rVV10 is typically 20 to 30% too narrow, by our tests.", "With spin–orbit coupling a gap in r²SCAN+rVV10 is usually too narrow, so it needn't be nearer the real one than the gap without."], "structure": {"cell": {"a": 9.32, "b": 13.178, "c": 4.659}, "sites": [["Sr", "2a", 0, 0, 0], ["Sr", "4f", 0.25, 0.25, 0.5], ["Ca", "2b", 0.5, 0, 0], ["Te", "4h", 0.2584, 0, 0.5], ["Te", "4i", 0, 0.2543, 0]], "relaxed_in": "r²SCAN+rVV10", "starting_structure": "a calculated one from the Alexandria database"}, "values": {"gap_slope_with_pressure_meV_per_GPa": -68.8, "gap_slope_with_log_volume_eV": 2.6, "least_direct_gap_slope_with_log_volume_eV": 2.6, "hydrostatic_bulk_modulus_GPa": 37.8}, "ground_state": {"method": "r²SCAN+rVV10", "program": "dft", "energy_above_hull_meV_per_atom": 8, "band_gap_eV": 2.02, "band_gap_with_spin_orbit_eV": 1.75, "magnetic_order": "none"}, "notes_on_the_results": {"notes": ["With 2% less and more volume (steps of 0.02 in ln V), and the shape and atoms relaxed, the pressure changes by +0.79 and −0.72 GPa, which is a bulk modulus of 37.8 GPa. Each 1% of volume changes a by 0.33%, b by 0.34% and c by 0.33%.", "The r²SCAN+rVV10 gap changes by −53 meV when squeezed and by +51 meV when stretched, so dE/d ln V is 2.60 eV and dE/dP is −68.8 meV per GPa.", "The gap stays direct, so the least direct gap has nearly the same slope."]}, "run_times": {"this_property": ["r²SCAN+rVV10 relaxation in a fixed cell, 6 runs (8 atoms, 128 k-points): from 8 s (1 step) to 12 s (2 steps) on 16 vCPUs (AMD EPYC), summing to 62 s.", "r²SCAN+rVV10 single point with band energies, 3 runs (8 atoms, 32 k-points): from 11 s (bands at 31 k-points) to 13 s (bands at 38 k-points) on 4 vCPUs (AMD EPYC), summing to 35 s.", "Together these used 19 vCPU-minutes."]}}